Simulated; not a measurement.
{"formula": "PbCeF6", "space_group": "P2/c", "property": "band gap", "method": {"name": "HSE06, without phonons or spin–orbit coupling, but for the values that name the coupling", "program": "dft", "known_error": "In our three tests on gaps that end in an empty f level, HSE06 without spin–orbit coupling lay 0 to 1.1 eV above the measured optical gap."}, "notes": ["HSE06's band edges were sought on its k-mesh, at points where the ground state's bands lie at or near their edges, and where its own levels pointed to a narrower gap. So a place that symmetry doesn't fix is usually taken from those bands, and is only rough.", "The change that spin–orbit coupling makes to the gap is from HSE06 made self-consistent with it.", "In our tests on five halides of Tl or Pb, HSE06's gap with the coupling was 0.4 to 1.0 eV narrower than the measured one.", "Coordinates of k are in the reciprocal axes of the conventional cell."], "caution": "The crystal's structure or ground state is in some doubt; see the notes after the results.", "structure": {"cell": {"a": 6.779, "b": 5.287, "c": 7.879, "beta": 120.69}, "sites": [["Pb", "2e", 0, 0.0216, 0.25], ["Ce", "2f", 0.5, 0.4764, 0.25], ["F", "4g", 0.1939, 0.3134, 0.6944], ["F", "4g", 0.245, 0.1774, 0.0828], ["F", "4g", 0.3791, 0.299, 0.4619]], "relaxed_in": "r²SCAN", "starting_structure": "a guess, made by putting other elements into another crystal's structure, and relaxing or resizing it with learned potentials"}, "values": {"band_gap_eV": 3.23, "gap_type": "indirect, but nearly direct", "valence_top_at": "zone-boundary point k = (0.5, 0, 0)", "conduction_bottom_at": "near k = (0.25, 0.12, 0.33)", "least_direct_gap_eV": 3.25, "least_direct_gap_at": "zone-boundary point k = (0.5, 0, 0)", "band_gap_with_spin_orbit_eV": 3.09, "gap_type_with_spin_orbit": "direct, or nearly so", "least_direct_gap_with_spin_orbit_eV": 3.09}, "ground_state": {"method": "r²SCAN", "program": "dft", "energy_above_hull_meV_per_atom": 0, "band_gap_eV": 1.88, "band_gap_with_spin_orbit_eV": 1.74, "magnetic_order": "none"}, "notes_on_the_results": {"notes": ["The remaining notes are on the crystal's structure and ground state.", "The crystal's relaxation moved far from the starting structure.", "Learned potentials relaxed some other structures of this formula and put them higher, and DFT didn't calculate them, so one may still be lower."]}, "run_times": {"this_property": ["HSE06 single point with band energies, 2 runs (16 atoms): 43 s (24 k-points, bands at 3 k-points) and 97 s (48 k-points, bands at 6 k-points) on 16 vCPUs (AMD EPYC).", "HSE06+SOC single point with band energies (16 atoms, 24 k-points, bands at 3 k-points): 5.8 min on 16 vCPUs (AMD EPYC).", "Together these used 2.2 vCPU-hours."]}}